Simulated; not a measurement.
{"subject": "A step of wet etching: the Si–O bond of Si(CH₃)(OH)₂–OSiH₃, attacked in water by F⁻ with NH₄⁺, with 3 further water molecules", "context": "The cluster is a free molecule that stands for one site of a low-k organosilicate, with no lattice to hold it. The etchant is met in ammonium fluoride. Clusters and etchants are crossed systematically, so this needn't be a workable etch, and one step's rate isn't a film's etch rate.", "cluster_smiles": "C[Si:1](O)(O)[O:2][SiH3]", "etchant_smiles": "[F-:3].[NH4+]", "numbered_atoms": "1 is the centre, 2 leaves it, and 3 or an atom like it attacks. Protons on N, O, S and halogens are free to move, so the names are of the starting forms.", "total_charge": 0, "method": {"search": "A learned potential (OrbMol-v2), with a correction for the solvent that we fitted to DFT, searched at random for the complexes, intermediates and saddles, with protons passing directly or by way of the other molecules. It kept only paths on which the named etchant breaks the named bond, though a water may bind the centre too, and which leave the cluster's other bonds whole. So an attack by another of the molecules, on another bond or on a capping group may be faster. Most of that search ran on a quicker network that we taught to copy the potential, which then refined the lowest. All structures are closed shells, so no path by way of radicals, or of the solid's own electrons and holes, was searched.", "structures_and_vibrations": "B3LYP-D4 in PySCF, in a C-PCM continuum of water with SMD's radii (but at least 2 Å for metals), then converged the lowest candidates, followed each saddle downhill to both its ends by relaxations in short steps, and gave the vibrations, by differences of its forces. Its basis is def2-SVP on H to F, and def2-TZVP on heavier atoms without the main groups' f functions, with diffuse functions on N, chalcogens and halogens. Every structure, vibration and energy here is from DFT or beyond. ", "energies": "Final energies are single points by PySCF, in the def2-TZVPD basis with density fitting, in SMD's continuum of water at 25 °C, with SMD18's radii for Br and I and at least 2 Å for each metal. Elements past Kr have def2's scalar-relativistic core potentials, and there is no other relativity, no spin–orbit coupling and no counterpoise correction. The second continuum is C-PCM, with 1.2 times the van der Waals radii (1.32 Å for H, and at least 2.4 Å for metals) and no surface tensions. The values in a vacuum are on the same structures. There most ions with two or more negative charges don't bind their last electrons, which only the basis holds in. CCSD(T) is a composite estimate of its basis limit in a vacuum, with ωB97M-V's solvation energy added: Hartree–Fock in quadruple zeta, MP2's correlation extrapolated from triple and quadruple zeta (both by PySCF), and Psi4's DLPNO-CCSD(T) less its local MP2 in triple zeta, with its normal cut-offs, but for a tight one on pairs and looser ones on triples. The bases are jun-cc-pV(n+d)Z for H, B to F and Al to Cl, cc-pwCVnZ for the d block, and aug-cc-pwCVnZ less its highest diffuse shell for the heavier p block, with core potentials from Cu on. The d block's outer cores and the heavier p block's d shells are correlated, and other cores are frozen. On 14 small reactions of ours, the local approximation was 0.014 eV (0.6% of their mean size) from canonical CCSD(T) on average, and at most 0.04 eV (3%), and bound every complex a little too weakly. ωB97M-V was repeated in def2-QZVPPD, as a check of the basis. Psi4 repeated ωB97M-V as a second code, with PCMSolver's IEF-PCM on the same spheres, in the median of five tilings. It began from PySCF's orbitals in a small basis, and took from PySCF SMD's surface tensions and any core potentials' integrals.", "charges_and_bond_orders": "Charges, Wiberg's bond orders (both in intrinsic atomic orbitals) and frontier levels are ωB97M-V's in SMD. Atoms are numbered by their lines in that point's own structure, and angles are in degrees.", "free_energies": "A free energy adds to each method's energy the zero-point and thermal terms of a rigid rotor and harmonic oscillator, with Grimme's free-rotor entropy for soft modes, at 1 mol/L. Each state is the lowest arrangement that was found for it, with no symmetry number or entropy of conformers, so values are for one bond. Changes of conformer and of hydrogen bonds, the moves of protons away from an intermediate's centre or within the reactants' and products' complexes, and a metal's uptake of water are all taken to be fast.", "barriers_and_rates": "The barrier is the largest rise in free energy along the path, from the separate reactants, their complex, or any intermediate that is reached before that rise's top. B3LYP-D4, with estimated thermal terms, judges which minima off the path are so reached. But where such a minimum seemed deep enough to raise the barrier, and its way in lay within about 30 kJ/mol of that top, ωB97M-V at 25 °C settles it for all methods. Every method's barrier is along the path that is lowest by ωB97M-V, which needn't be its own lowest. Rates are Eyring's, with no tunnelling or recrossing. The continuum is that of pure water at 25 °C at every temperature, which is a rough stand-in for a hot or concentrated bath, and its own entropy is counted in the energy. Bringing molecules together costs a gas's entropy here, so a barrier from the separate reactants probably grows too fast with temperature, by roughly 15 kJ/mol in 100 K, and these rates give no reliable activation energy."}, "known_errors": "These calculations missed their check against measurements, in every method. On 31 measured rates of molecules in water, ωB97M-V's barriers are 13 kJ/mol (17%) off on average, which is over a hundredfold in rate. It orders 49 of 53 clearly different pairs of molecules' rates rightly, but its differences are about as far off as the measured ones are large. Against 19 etch rates of Si, Ge and their compounds, each taken as one site's barrier, it's 27 kJ/mol (30%) off, and orders only 16 of 21 clear pairs rightly, so it doesn't predict selectivities. Its 22 activation energies are 30 kJ/mol (51%) too low on average. No molecule tested an oxidation, fluoride's attack on Si, or any bond of Si or Ge but Si–O, and nothing tested HfO₂, ZrO₂, a low-k film or any III–V compound but AlN. For Si–O bonds, ωB97M-V's barriers are 13 kJ/mol (19%) too high on average for four methylsiloxanes with H₃O⁺ and OH⁻, but 30 (30%) too low against six etch rates of silica. In our own tests, three new searches in place of the one, with an earlier and less thorough way of following them up, moved 102 barriers by 4 kJ/mol (6%) on average, 13 of them by over 10, and by at most 26. Converging and vibrating the structures again in a triple-zeta basis on every atom moved 21 smaller cases' barriers by 1.2 kJ/mol (1.4%) on average, and by at most 4. The forces leave out the grid's response. Adding it, on a finer grid, moved 34 structures' free energies by 0.3 kJ/mol on average (0.4% of a typical barrier), and by at most 3.", "separate_reactants": {"about": "The zero of every level is the cluster alone at 1 mol/L, and the etchant together with its waters at 1 mol/L, each in the continuum. That leaves out the coming together of F⁻ and NH₄⁺ from a dilute bath, whose free energy is −6 kJ/mol by ωB97M-V at 1 mol/L, from three waters round each. The etchant's waters are arranged as in a further search, for forms with fewer hydrogen bonds, whose softer vibrations lower the free energy. ", "cluster": {"centre": "Si2", "centre's_charge": 1.86, "centre's_neighbours": [{"atoms": "Si2–O5", "group": "O(Si), which leaves", "length_ang": 1.635, "bond_order": 0.72, "charge": -1.02, "hydrogen_bonds_accepted": 0}, {"atoms": "Si2–C1", "group": "CH₃", "length_ang": 1.839, "bond_order": 0.8, "charge": -0.94, "angle_from_the_leaving_atom": 112}, {"atoms": "Si2–O3", "group": "OH", "length_ang": 1.648, "bond_order": 0.75, "charge": -0.91, "hydrogen_bonds_accepted": 0, "angle_from_the_leaving_atom": 110}, {"atoms": "Si2–O4", "group": "OH", "length_ang": 1.653, "bond_order": 0.74, "charge": -0.92, "hydrogen_bonds_accepted": 0, "angle_from_the_leaving_atom": 104}], "highest_filled_eV": -10.98, "lowest_empty_eV": 0.73}, "etchant_with_its_waters": {"molecules": "F⁻ + NH₄⁺ + 3 H₂O", "highest_filled_eV": -11.274, "imaginary_modes_counted_as_real_per_cm": ["50i", "33i", "23i", "15i"]}}, "mechanism": "associative: the centre takes a new group, and the bond breaks afterwards", "lowest_path_found": [{"point": "the reactants' complex", "molecules": "Si₂CH₈O₃ + F⁻ + NH₄⁺ + 3 H₂O", "free_energy_at_25_C_kJ_per_mol": {"ωB97M-V": 25.0, "PBE0-D3(BJ)": 17.6, "r²SCAN-D4": 16.8, "LC-ωPBE-D3(BJ)": 28.1, "ωB97M-V in C-PCM": 15.6}, "energy_without_thermal_terms_by_ωB97M-V_kJ_per_mol": -53.7, "centre": "Si2", "centre's_charge": 1.83, "centre's_neighbours": [{"atoms": "Si2–O5", "group": "O(Si), which leaves", "length_ang": 1.647, "bond_order": 0.7, "charge": -1.02, "hydrogen_bonds_accepted": 0}, {"atoms": "Si2–C1", "group": "CH₃", "length_ang": 1.842, "bond_order": 0.81, "charge": -0.94, "angle_from_the_leaving_atom": 111}, {"atoms": "Si2–O3", "group": "OH", "length_ang": 1.645, "bond_order": 0.76, "charge": -0.94, "hydrogen_bonds_accepted": 0, "angle_from_the_leaving_atom": 109}, {"atoms": "Si2–O4", "group": "OH", "length_ang": 1.642, "bond_order": 0.76, "charge": -0.94, "hydrogen_bonds_accepted": 1, "angle_from_the_leaving_atom": 107}], "imaginary_modes_counted_as_real_per_cm": ["4i"]}, {"point": "saddle 1", "what": "Between the two ends of its descents, Si2–F7 forms.", "unstable_mode_per_cm": "146i", "that_mode_mostly_changes": ["Si2–F7"], "free_energy_at_25_C_kJ_per_mol": {"ωB97M-V": 63.0, "PBE0-D3(BJ)": 62.7, "r²SCAN-D4": 60.9, "LC-ωPBE-D3(BJ)": 70.0, "ωB97M-V in C-PCM": 55.9}, "energy_without_thermal_terms_by_ωB97M-V_kJ_per_mol": -19.6, "centre": "Si2", "centre's_charge": 1.81, "centre's_neighbours": [{"atoms": "Si2–O5", "group": "O(Si), which leaves", "length_ang": 1.678, "bond_order": 0.65, "charge": -1.03, "hydrogen_bonds_accepted": 0}, {"atoms": "Si2–C1", "group": "CH₃", "length_ang": 1.857, "bond_order": 0.79, "charge": -0.92, "angle_from_the_leaving_atom": 103}, {"atoms": "Si2–O3", "group": "OH", "length_ang": 1.676, "bond_order": 0.7, "charge": -0.88, "hydrogen_bonds_accepted": 1, "angle_from_the_leaving_atom": 98}, {"atoms": "Si2–O4", "group": "OH", "length_ang": 1.675, "bond_order": 0.7, "charge": -0.88, "hydrogen_bonds_accepted": 1, "angle_from_the_leaving_atom": 97}, {"atoms": "Si2–F7", "group": "F", "length_ang": 2.23, "bond_order": 0.2, "charge": -0.71, "hydrogen_bonds_accepted": 1, "angle_from_the_leaving_atom": 173}]}, {"point": "intermediate 1", "what": "an adduct", "molecules": "Si₂CH₈O₃F⁻ + NH₄⁺ + 3 H₂O", "free_energy_at_25_C_kJ_per_mol": {"ωB97M-V": 48.9, "PBE0-D3(BJ)": 51.2, "r²SCAN-D4": 47.5, "LC-ωPBE-D3(BJ)": 56.7, "ωB97M-V in C-PCM": 41.0}, "energy_without_thermal_terms_by_ωB97M-V_kJ_per_mol": -36.4, "centre": "Si2", "centre's_charge": 1.8, "centre's_neighbours": [{"atoms": "Si2–O5", "group": "O(Si), which leaves", "length_ang": 1.783, "bond_order": 0.51, "charge": -1.02, "hydrogen_bonds_accepted": 1}, {"atoms": "Si2–C1", "group": "CH₃", "length_ang": 1.876, "bond_order": 0.76, "charge": -0.93, "angle_from_the_leaving_atom": 96}, {"atoms": "Si2–O3", "group": "OH", "length_ang": 1.685, "bond_order": 0.71, "charge": -0.91, "hydrogen_bonds_accepted": 0, "angle_from_the_leaving_atom": 90}, {"atoms": "Si2–O4", "group": "OH", "length_ang": 1.702, "bond_order": 0.67, "charge": -0.89, "hydrogen_bonds_accepted": 1, "angle_from_the_leaving_atom": 91}, {"atoms": "Si2–F7", "group": "F", "length_ang": 1.805, "bond_order": 0.41, "charge": -0.64, "hydrogen_bonds_accepted": 1, "angle_from_the_leaving_atom": 175}]}, {"point": "saddle 2", "what": "Between the two ends of its descents, Si2–O5 breaks.", "unstable_mode_per_cm": "176i", "that_mode_mostly_changes": ["Si2–O5"], "free_energy_at_25_C_kJ_per_mol": {"ωB97M-V": 76.4, "PBE0-D3(BJ)": 75.0, "r²SCAN-D4": 69.0, "LC-ωPBE-D3(BJ)": 84.8, "ωB97M-V in C-PCM": 70.5}, "energy_without_thermal_terms_by_ωB97M-V_kJ_per_mol": -12.6, "centre": "Si2", "centre's_charge": 1.83, "centre's_neighbours": [{"atoms": "Si2–O5", "group": "O(Si), which leaves", "length_ang": 2.284, "bond_order": 0.23, "charge": -1.04, "hydrogen_bonds_accepted": 2}, {"atoms": "Si2–C1", "group": "CH₃", "length_ang": 1.855, "bond_order": 0.8, "charge": -0.92, "angle_from_the_leaving_atom": 86}, {"atoms": "Si2–O3", "group": "OH", "length_ang": 1.658, "bond_order": 0.73, "charge": -0.88, "hydrogen_bonds_accepted": 1, "angle_from_the_leaving_atom": 85}, {"atoms": "Si2–O4", "group": "OH", "length_ang": 1.67, "bond_order": 0.72, "charge": -0.88, "hydrogen_bonds_accepted": 1, "angle_from_the_leaving_atom": 81}, {"atoms": "Si2–F7", "group": "F", "length_ang": 1.67, "bond_order": 0.54, "charge": -0.63, "hydrogen_bonds_accepted": 0, "angle_from_the_leaving_atom": 172}]}, {"point": "the products' complex", "molecules": "SiCH₅O₂F + SiH₃O⁻ + NH₄⁺ + 3 H₂O", "free_energy_at_25_C_kJ_per_mol": {"ωB97M-V": 42.3, "PBE0-D3(BJ)": 30.0, "r²SCAN-D4": 27.4, "LC-ωPBE-D3(BJ)": 47.3, "ωB97M-V in C-PCM": 30.9}, "energy_without_thermal_terms_by_ωB97M-V_kJ_per_mol": -33.2, "centre": "Si2", "centre's_charge": 1.88, "centre's_neighbours": [{"atoms": "Si2–O5", "group": "O(Si), which leaves", "length_ang": 3.619, "bond_order": 0, "charge": -1.03, "hydrogen_bonds_accepted": 3}, {"atoms": "Si2–C1", "group": "CH₃", "length_ang": 1.835, "bond_order": 0.82, "charge": -0.94}, {"atoms": "Si2–O3", "group": "OH", "length_ang": 1.638, "bond_order": 0.77, "charge": -0.91, "hydrogen_bonds_accepted": 1}, {"atoms": "Si2–O4", "group": "OH", "length_ang": 1.627, "bond_order": 0.8, "charge": -0.93, "hydrogen_bonds_accepted": 1}, {"atoms": "Si2–F7", "group": "F", "length_ang": 1.632, "bond_order": 0.6, "charge": -0.6, "hydrogen_bonds_accepted": 0}]}], "barrier": {"at_25_C_kJ_per_mol": {"ωB97M-V": 76.4, "PBE0-D3(BJ)": 75.0, "r²SCAN-D4": 69.0, "LC-ωPBE-D3(BJ)": 84.8, "ωB97M-V in C-PCM": 70.5}, "range_over_the_methods_kJ_per_mol": 15.8, "that_range_as_percent_of_ωB97M-V's_barrier": 21, "by_ωB97M-V_it_runs": "from the separate reactants to saddle 2", "its_parts_by_ωB97M-V_kJ_per_mol": {"energy_in_a_vacuum": -100.2, "the_continuum": 87.6, "zero_point_energy": 20.4, "thermal_enthalpy": -9.4, "minus_T_times_entropy": 78.0}, "the_same_rise_by_the_structures'_B3LYP-D4_kJ_per_mol": 86.8, "the_same_rise_in_repeats_kJ_per_mol": {"ωB97M-V/def2-QZVPPD": 78.0, "ωB97M-V by Psi4": 76.5}}, "rates": [{"celsius": 25, "barrier_by_ωB97M-V_kJ_per_mol": 76.4, "log10_of_the_rate_per_second_with_1_mol_per_L_of_etchant_with_its_parts_together": {"ωB97M-V": -0.6, "PBE0-D3(BJ)": -0.4, "r²SCAN-D4": 0.7, "LC-ωPBE-D3(BJ)": -2.1, "ωB97M-V in C-PCM": 0.4}}, {"celsius": 80, "barrier_by_ωB97M-V_kJ_per_mol": 89.5, "log10_of_the_rate_per_second_with_1_mol_per_L_of_etchant_with_its_parts_together": {"ωB97M-V": -0.4, "PBE0-D3(BJ)": -0.2, "r²SCAN-D4": 0.7, "LC-ωPBE-D3(BJ)": -1.6, "ωB97M-V in C-PCM": 0.5}}], "net_reaction": {"about": "That bond's reaction with the neutral reagent, between separate molecules in the continuum with no explicit water, each at 1 mol/L but for water, which is pure. Against eight measured equilibria, ωB97M-V's net reactions are 28 kJ/mol (109%) too favourable for the four in which HF replaces a borate's OH, and 6 (47%) off on average for the rest. Against the NBS tables (Wagman et al., J. Phys. Chem. Ref. Data 11, Suppl. 2, 1982), ωB97M-V in SMD hydrates a lone HF 14 kJ/mol (43%) too weakly, and a water 4 kJ/mol (16%) too strongly, which by itself makes the side with HF too high.", "smiles": "C[Si](O)(O)O[SiH3] + F >> C[Si](O)(O)F + O[SiH3]", "free_energy_at_25_C_kJ_per_mol": {"ωB97M-V": -34.7, "PBE0-D3(BJ)": -32.7, "r²SCAN-D4": -36.9, "LC-ωPBE-D3(BJ)": -32.0, "CCSD(T)": -32.4, "ωB97M-V in C-PCM": -31.3}, "energy_without_thermal_terms_by_ωB97M-V_kJ_per_mol": -27.6}, "starts_in_the_search": 10355, "series": ["Si–OSiH₃, with OH or CH₃ on the centre, in which what changes is the number of CH₃ groups on the centre", "Si(OH)₂R–OSiH₃, in which what changes is the group R on the centre", "Si(CH₃)(OH)₂–OSiH₃ with each etchant"], "structures_ang": {"the separate cluster": ["C -0.397 -0.706 -1.971", "Si 0.187 -0.639 -0.228", "O 1.637 -1.423 -0.179", "O -0.876 -1.294 0.856", "O 0.368 0.902 0.288", "Si 0.000 2.008 1.450", "H -0.552 -1.749 -2.290", "H -1.351 -0.166 -2.078", "H 0.341 -0.245 -2.646", "H 2.095 -1.509 0.671", "H -1.137 -2.221 0.750", "H 0.542 1.575 2.761", "H 0.614 3.298 1.059", "H -1.471 2.168 1.558"], "the reactants' complex": ["C 1.379 3.338 -0.357", "Si 0.621 1.661 -0.432", "O 1.736 0.626 -1.060", "O 0.155 1.166 1.062", "O -0.719 1.666 -1.390", "Si -1.423 1.132 -2.773", "F -1.940 -0.199 1.375", "N 1.404 -1.251 1.965", "O 1.035 -1.990 -0.773", "O -1.635 -1.959 -0.494", "O -1.074 -1.860 3.184", "H 1.740 3.649 -1.351", "H 2.234 3.349 0.337", "H 0.644 4.081 -0.009", "H 1.529 -0.342 -1.034", "H -0.716 0.656 1.172", "H -2.675 0.411 -2.436", "H -1.748 2.293 -3.636", "H -0.513 0.215 -3.502", "H 2.284 -1.354 2.478", "H 1.192 -0.251 1.784", "H 0.603 -1.641 2.511", "H 1.455 -1.725 1.043", "H 0.039 -2.026 -0.764", "H 1.332 -2.694 -1.368", "H -2.192 -1.722 -1.250", "H -1.802 -1.255 0.197", "H -1.458 -2.730 3.003", "H -1.489 -1.244 2.517"], "saddle 1": ["C -1.087 -2.990 1.269", "Si -0.539 -1.432 0.421", "O -1.359 -0.019 0.794", "O 1.083 -1.304 0.024", "O -1.115 -1.622 -1.144", "Si -1.676 -0.845 -2.462", "F 0.336 -0.943 2.413", "N 1.398 2.427 -0.033", "O -1.437 2.500 -0.303", "O 1.630 1.283 2.536", "O 2.168 0.358 -1.850", "H -0.222 -3.551 1.654", "H -1.644 -3.641 0.577", "H -1.737 -2.757 2.126", "H -1.148 0.248 1.703", "H 1.618 -1.172 0.823", "H -1.954 -1.848 -3.520", "H -2.931 -0.109 -2.160", "H -0.682 0.131 -2.982", "H 0.378 2.578 -0.191", "H 1.538 2.020 0.922", "H 1.750 1.756 -0.751", "H 1.900 3.317 -0.110", "H -1.500 1.564 0.005", "H -1.804 2.502 -1.200", "H 1.148 0.404 2.520", "H 2.538 1.074 2.799", "H 1.753 -0.309 -1.250", "H 1.594 0.381 -2.631"], "intermediate 1": ["C 1.217 1.093 0.088", "Si 1.080 -0.776 0.177", "O 2.452 -1.751 0.100", "O -0.430 -1.480 0.528", "O 0.809 -1.015 -1.569", "Si 1.595 -1.872 -2.717", "F 1.307 -0.693 1.966", "N -2.107 0.378 1.809", "O -1.275 0.514 -2.410", "O 0.051 1.041 3.582", "O -2.376 2.070 -0.441", "H 1.164 1.484 -0.937", "H 0.415 1.565 0.678", "H 2.170 1.419 0.536", "H 2.879 -1.878 0.959", "H -2.265 1.081 1.051", "H 2.995 -1.410 -2.917", "H 1.624 -3.330 -2.428", "H 0.865 -1.678 -3.999", "H -0.879 -1.771 -0.279", "H -1.609 -0.437 1.385", "H -2.998 0.086 2.219", "H -1.482 0.772 2.541", "H -1.939 -0.102 -2.753", "H -0.519 -0.058 -2.118", "H 0.593 0.441 3.019", "H 0.446 1.918 3.465", "H -1.953 1.520 -1.149", "H -1.829 2.868 -0.386"], "saddle 2": ["C -1.989 -0.652 -1.984", "Si -0.718 -1.130 -0.720", "O 0.879 -0.855 -1.067", "O -1.145 -1.336 0.881", "O -0.735 1.063 -0.083", "Si -1.994 2.086 0.007", "F -0.624 -2.776 -0.988", "N 1.234 1.054 1.819", "O 2.849 -2.177 0.303", "O 1.383 1.837 -1.489", "O 1.201 -1.734 2.489", "H -2.945 -0.395 -1.502", "H -1.659 0.223 -2.564", "H -2.175 -1.484 -2.680", "H 1.171 0.067 -1.244", "H -1.340 -0.497 1.325", "H -2.356 2.669 -1.318", "H -3.220 1.421 0.541", "H -1.685 3.229 0.916", "H 0.447 1.116 1.108", "H 1.294 0.072 2.171", "H 2.120 1.310 1.372", "H 1.058 1.694 2.600", "H 2.172 -1.744 -0.273", "H 2.928 -3.081 -0.035", "H 0.514 1.742 -1.012", "H 1.152 2.077 -2.399", "H 1.848 -2.004 1.795", "H 0.337 -1.794 2.032"], "the products' complex": ["C 1.067 -3.181 -0.321", "Si -0.317 -2.015 -0.622", "O -0.024 -1.103 -1.951", "O -0.647 -1.109 0.689", "O -1.438 1.279 0.374", "Si -2.551 1.974 1.322", "F -1.659 -2.886 -0.944", "N 1.240 1.727 0.551", "O -1.587 1.010 -2.218", "O 1.445 -0.510 2.406", "O 2.263 0.500 -1.831", "H 0.864 -3.806 0.563", "H 1.218 -3.844 -1.188", "H 2.001 -2.625 -0.143", "H -0.623 -0.317 -2.140", "H -1.021 -0.148 0.576", "H -3.222 0.987 2.221", "H -1.960 3.025 2.206", "H -3.629 2.639 0.530", "H 1.548 2.686 0.733", "H 1.681 1.364 -0.321", "H 1.507 1.107 1.338", "H 0.185 1.678 0.459", "H -1.572 1.220 -1.232", "H -1.133 1.750 -2.650", "H 1.120 -0.397 3.312", "H 0.664 -0.819 1.890", "H 1.529 -0.148 -1.937", "H 3.052 -0.040 -1.672"]}, "run_times": ["search by a learned potential (OrbMol-v2) plus a model of solvation (29 atoms): 776 s on 32 vCPUs (Intel Xeon).", "convergence of saddles, with the descents to their ends, by B3LYP-D4 in C-PCM water, in PySCF, 2 runs (29 atoms): 773 to 983 s each on 8 vCPUs (AMD EPYC).", "relaxation of the lowest candidates by B3LYP-D4 in C-PCM water, in PySCF, 3 runs (29 atoms): 409 to 569 s each on 8 vCPUs (AMD EPYC, Intel Xeon).", "vibrations by B3LYP-D4 in C-PCM water, in PySCF, 5 runs (29 atoms): 899 to 1,324 s each on 16 vCPUs (AMD EPYC, Intel Xeon).", "search by a learned potential (OrbMol-v2) plus a model of solvation, 2 runs (14 to 15 atoms): 100 to 397 s each on 16 vCPUs (AMD EPYC, Intel Xeon).", "relaxation of the lowest candidates by B3LYP-D4 in C-PCM water, in PySCF, 5 runs (2 to 15 atoms): 12 to 193 s each on 4 vCPUs (AMD EPYC).", "vibrations by B3LYP-D4 in C-PCM water, in PySCF, 5 runs (2 to 15 atoms): 7 to 393 s each on 4 vCPUs (AMD EPYC, Intel Xeon).", "search by a learned potential (OrbMol-v2) plus a model of solvation, 3 runs (2 to 10 atoms): 11 to 195 s each on 4 vCPUs (AMD EPYC).", "def2-TZVPD single points in PySCF, in four functionals in SMD water, and in ωB97M-V also in C-PCM and a vacuum, 10 runs (2 to 29 atoms): 11 to 1,091 s each on 4 vCPUs (AMD EPYC).", "ωB97M-V/def2-QZVPPD single point in SMD water, in PySCF, 5 runs (29 atoms): 222 to 429 s each on 16 vCPUs (AMD EPYC, Intel Xeon).", "ωB97M-V/def2-QZVPPD single point in SMD water, in PySCF, 2 runs (14 to 15 atoms): 106 to 111 s each on 4 vCPUs (AMD EPYC)."]}